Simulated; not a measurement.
{"formula": "CdFe2O4", "space_group": "Fd-3m", "property": "lattice thermal conductivity", "of": {"temperature_K": 300}, "method": {"name": "the phonons' Boltzmann equation with three-phonon, four-phonon and isotope scattering but none by spins, and wave-like tunnelling between branches, on forces from r²SCAN+U", "program": "The DFT code, phono3py 4.13 and FourPhonon 1.3, with our own scripts for the force constants", "known_error": "In our test of r²SCAN near 300 K on 44 crystals that are bonded in three dimensions, it lay typically 13% above single crystals' measured values and 50% above polycrystals', and one in ten was off by a factor of 2. None of those was a metal or a magnet, or held hydrogen."}, "notes": ["The conductivity is a mean over directions, for the perfect lattice as it is at 0 K, whether or not that survives to this temperature.", "The force constants were fitted to the forces in 22 randomly displaced supercells, with Born charges found by perturbation theory with PBEsol+U, on the crystal as relaxed in that, with a U of 3.5 eV on Fe.", "The strongest bonds set the cubic forces' share, which says little of a loosely held atom.", "The carriers' medians are weighted by the heat that each mode carries, and that of the free path needn't be the product of the other two. These medians follow whichever modes still carry the heat, so more scattering can raise them.", "Branches are counted from the lowest at each wavevector.", "The phonons' mesh has 729 wavevectors, and a listed mode's share of the heat is that of all its equivalent wavevectors together. The modes nearest Γ also stand for the longer waves that the mesh misses, so their shares, and those of the lowest frequencies, depend on the mesh.", "Tunnelling between branches is in the conductivity, and is left out of the shares of the heat and of the medians.", "The crystal is taken as perfectly ordered, and any mixing of its elements on one kind of site, as in a solid solution, would usually lower the conductivity, and greatly if their masses differ widely.", "The heat capacity and the diffusivity too are the vibrations' alone.", "Wavevectors q are in the reciprocal axes of the conventional cell.", "The remaining notes are on the crystal's structure and ground state.", "In our tests on oxides, the gap in r²SCAN with a U missed measured ones by 0.5 eV on average, and was about as often too wide as too narrow.", "r²SCAN+U can choose the wrong magnetic order, or give one to a crystal that really has none."], "caution": "The crystal's structure or ground state is in some doubt; see the notes after the results.", "values": {"conductivity_W_per_m_K": 10, "isotopically_pure_conductivity_W_per_m_K": 10, "conductivity_in_100_nm_grains_W_per_m_K": 5.7, "frequency_below_which_heat_is_carried_in_100_nm_grains_cm-1": {"50%": 77, "90%": 231}, "percent_of_heat_by_the_lowest_three_branches_in_100_nm_grains": 63, "lattice_thermal_diffusivity_mm2_per_s": 3.7, "isochoric_heat_capacity_MJ_per_m3_K": 2.78, "heat_carriers": {"median_free_path_nm": 79, "median_speed_km_per_s": 3.0, "median_lifetime_ps": 21, "percent_of_heat_capacity_that_carries_half_the_heat": 0.68}, "frequency_below_which_heat_is_carried_cm-1": {"50%": 56, "90%": 187}, "percent_of_heat_by_frequency_cm-1": {"0 to 50": 43, "50 to 100": 36, "100 to 150": 5, "150 to 200": 7, "200 to 250": 4, "250 to 300": 2, "over 300": 3}, "percent_of_heat_by_branch": {"1": 24, "2": 30, "3": 25, "4": 1, "5": 1, "6": 1, "7 to 42": 18}, "modes_that_carry_the_most_heat": [{"branch": 3, "at": "q = (1/9, 1/9, 1/9)", "equivalent_wavevectors": 8, "frequency_cm-1": 50, "speed_km_per_s": 6.5, "lifetime_ps": 54, "percent_of_heat": 11.5}, {"branch": 2, "at": "q = (2/9, 0, 0)", "equivalent_wavevectors": 6, "frequency_cm-1": 30, "speed_km_per_s": 3.3, "lifetime_ps": 110, "percent_of_heat": 4.4}, {"branch": 1, "at": "q = (2/9, 0, 0)", "equivalent_wavevectors": 6, "frequency_cm-1": 30, "speed_km_per_s": 3.3, "lifetime_ps": 110, "percent_of_heat": 4.4}, {"branch": 3, "at": "q = (2/9, 0, 0)", "equivalent_wavevectors": 6, "frequency_cm-1": 51, "speed_km_per_s": 5.8, "lifetime_ps": 34, "percent_of_heat": 4.1}, {"branch": 2, "at": "q = (2/9, 2/9, 0)", "equivalent_wavevectors": 12, "frequency_cm-1": 42, "speed_km_per_s": 3.3, "lifetime_ps": 60, "percent_of_heat": 4.0}, {"branch": 3, "at": "q = (1/3, 1/9, 1/9)", "equivalent_wavevectors": 24, "frequency_cm-1": 85, "speed_km_per_s": 5.0, "lifetime_ps": 14, "percent_of_heat": 3.7}, {"branch": 2, "at": "q = (1/9, 1/9, 1/9)", "equivalent_wavevectors": 8, "frequency_cm-1": 20, "speed_km_per_s": 2.6, "lifetime_ps": 99, "percent_of_heat": 3.5}, {"branch": 1, "at": "q = (1/9, 1/9, 1/9)", "equivalent_wavevectors": 8, "frequency_cm-1": 20, "speed_km_per_s": 2.6, "lifetime_ps": 99, "percent_of_heat": 3.5}], "heat_capacity_weighted_anharmonic_linewidth_percent_of_frequency": 2.4, "cubic_forces_at_classical_thermal_displacements_percent_of_harmonic": 17, "four_phonon_percent_of_heat_carrying_phonons_scattering": 5, "tunnelling_percent_of_conductivity": 6}, "structure": {"origin_choice": 2, "cell": {"a": 8.733}, "sites": [["Cd", "8a", 0.125, 0.125, 0.125], ["Fe", "16d", 0.5, 0.5, 0.5], ["O", "32e", 0.2673, 0.2673, 0.2673]], "relaxed_in": "r²SCAN+U (U = 2.5 eV on Fe)", "starting_structure": "a calculated one from the Materials Project"}, "ground_state": {"method": "r²SCAN+U", "program": "dft", "energy_above_hull_meV_per_atom": 15, "magnetic_order": "antiferromagnetic"}, "notes_on_the_results": {"notes": ["The forces are those of the antiferromagnetic state that was calculated, at 0 K. Its spins then have less symmetry than the crystal, so the fit averages the force constants over their domains, and misses the harmonic forces by 3.0%. Heat that the spins carry is left out, and so is their scattering of phonons. That scattering would lower the lattice's part, above all where the spins are disordered. In our test at 300 K, MnF₂, MnO and MnTe, and NiO and Fe₂O₃ with a U, came out at 0.7 to 1.4 times their measured conductivities, but Cr₂O₃ at 3.4 times.", "The conductivity would be 5% higher without four-phonon scattering, and unchanged in the relaxation-time approximation.", "Our own correction for the longest sound waves, which phono3py's mesh samples poorly, gives 14% of the conductivity.", "The grains' walls are taken to scatter every phonon. The conductivity in grains includes 0.51 W/(m K) of tunnelling, which was calculated again with the walls' scattering added to the modes' widths.", "Tunnelling isn't calculated again for the mean values without four-phonon scattering and with one isotope of each element, but is held at 0.60 W/(m K).", "By the fitted force constants, the lowest optical mode at Γ is 127 cm⁻¹, with 96% of its kinetic energy on Cd; and the lowest mode of the waves that double the cell, at L, is 67 cm⁻¹, moving the atoms mostly across the wavevector, with 44% of its kinetic energy on Cd, 38% on Fe and 18% on O. A mode can be low because its atoms are heavy, so these shares needn't show which atom is held most loosely.", "A separate calculation of its harmonic spectrum, by frozen waves, found no imaginary mode at its own wavevectors.", "The remaining notes are on the crystal's structure and ground state.", "In its magnetic order, a distortion strains the crystal by up to 0.5%, which is averaged out in the structure that is given."]}, "run_times": {"this_property": ["Drawing of randomly displaced supercells: 2 s on 4 vCPUs (AMD EPYC).", "r²SCAN+U single point, 26 runs (spin-polarised): from 17 s (84 atoms, 4 k-points) to 85 s (140 atoms, 6 k-points) on 16 vCPUs (AMD EPYC), summing to 17 min.", "PBEsol+U single point, 2 runs (28 atoms, spin-polarised): 13 s (36 k-points) and 52 s (108 k-points) on 4 vCPUs (AMD EPYC).", "PBEsol+U relaxation (28 atoms, 36 k-points, spin-polarised, 5 steps): 12 s on 16 vCPUs (AMD EPYC).", "PBEsol+U single point with band energies, 3 runs (28 atoms, 108 k-points, spin-polarised): from 16 s (bands at 6 k-points) to 31 s (bands at 43 k-points) on 16 vCPUs (AMD EPYC), summing to 66 s.", "PBEsol+U DFPT permittivity and Born charges with their ground state (28 atoms, 54 k-points, further k-points of its own for the field's response, spin-polarised): 64 s on 16 vCPUs (AMD EPYC).", "phono3py and FourPhonon, phonon Boltzmann transport with three-phonon scattering and randomly sampled four-phonon processes, after a fit of force constants to given forces (14 atoms, 729 three-phonon q-points): 87 s on 16 vCPUs (Intel Xeon).", "Together these used 5.5 vCPU-hours."]}}